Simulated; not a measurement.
{"material": "amorphous Ge₃₆Te₃₅Se₂₉", "nominal_atomic_percent": {"Ge": 36.0, "Se": 29.0, "Te": 35.0}, "how_its_cells_were_made": "A learned potential (a NEP) cooled 6 melts of about 100 atoms (starting temperature 1200 K) at 0.7 K/ps, under 0.3 GPa, and another, PET-MAD, annealed them. VASP, in r²SCAN+rVV10 without spin, then relaxed each glass's atoms and volume at 0 K. The melts were cooled under a load, which was chosen to bring six trial glasses near their measured densities. So fast a quench leaves more disorder than a real glass has, and the composition may really crystallise or unmix.", "cells": 6, "density": {"method": "The volume that VASP's r²SCAN+rVV10 gave after the learned potential's quench.", "known_error": "It was about 4% under the measured density in 32 chalcogenide glasses and films.", "g_per_cm3": 4.92}, "thermal_conductivity": {"method": "Calculated by the harmonic theory of Allen and Feldman, in r²SCAN+rVV10 without spin, by our plane-wave PAW DFT code. That relaxed each cell's atoms again at its volume, to 0.003 eV/Å, and found its force constants by perturbation theory, at 300 eV and Γ. They were interpolated to 4×4×4 wavevectors, with the long-ranged forces of the Born charges. Those forces are left out in cell 5, and the levels there are smeared by 0.05 eV. A mode's diffusivity sums its couplings to the others by the heat flux, and we gave that sum's delta function a Gaussian's standard deviation of 0.34 to 0.35 meV, which is four spacings of the lower half of the modes. The modes have Bose–Einstein statistics, and the structure is frozen at every temperature. Anharmonicity, the long free paths of sound waves, any electrons' heat and a film's interfaces are left out.", "known_error": "It usually reads low, and it failed its check on changes. For about 35 chalcogenide glasses and films at room temperature, it gave a median of about 0.75 of the measured value, and 0.6 to 1.15 for eight in ten. Most bulk selenides read about 0.7, as did Ge₂Sb₂Te₅, the best-measured film, while one laboratory's films and two Te-rich glasses mostly read high. It followed the changes among bulk Ge–Ga–Se glasses, but among like tellurides it did worse than assuming none. Other temperatures are unchecked, and many such glasses soften or crystallise below 600 K.", "numerical_tests": "In tests on about ten chalcogenide cells, another k-point moved the value at 300 K by up to 4%, and the recommended 500 eV by about 1% at most. Leaving out the Born charges' forces lowered it by 2 to 6%. VASP's force constants, with our own sum, gave 7% more in one cell. Twice the atoms moved GeSe₂'s by −1 ± 3%.", "cautions": ["Some of these results are doubtful; see the notes after them."], "at_300_k_w_per_m_k": 0.141, "its_standard_error_over_the_cells": 0.003, "by_cell_at_300_k_w_per_m_k": {"1": 0.138, "2": 0.136, "3": 0.147, "4": 0.145, "5": 0.148, "6": 0.132}, "thermal_diffusivity_at_300_k_mm2_per_s": 0.112, "by_temperature_w_per_m_k": {"100 K": 0.13, "150 K": 0.136, "200 K": 0.139, "250 K": 0.14, "300 K": 0.141, "400 K": 0.142, "500 K": 0.142, "600 K": 0.142}, "notes_on_the_results": {"cautions": ["In cell 6, some interpolated modes away from Γ are imaginary, and are left out.", "Cell 5: Its response to a field was very uneven, or off by over 10% by the program's estimate, so it was run again without the field."]}}, "minimum_thermal_conductivity": {"method": "Cahill and Pohl's formula, for comparison, with the speeds of sound from Voigt's averages of VASP's r²SCAN+rVV10 elastic constants. For those a learned potential proposed how the ions follow a strain.", "known_error": "It reads high. For about 35 chalcogenides, the value at 300 K was a median 1.3 times the measured one, and 1.1 to 2.1 for eight in ten. Such cells' Young's moduli average about 14% under the measured ones, so the speeds are probably a little low.", "longitudinal_and_transverse_speeds_km_per_s": [2.37, 1.32], "at_300_k_w_per_m_k": 0.28, "at_high_temperature_w_per_m_k": 0.28}, "thermodynamics": {"method": "Our harmonic sums over the same r²SCAN+rVV10 modes of our DFT code, at constant volume.", "known_error": "They weren't checked against measurements. They leave out anharmonicity, expansion, the glass transition and the configurational entropy.", "heat_capacity_j_per_g_k": {"100 K": 0.195, "150 K": 0.227, "200 K": 0.242, "250 K": 0.25, "300 K": 0.255, "400 K": 0.26, "500 K": 0.262, "600 K": 0.263}, "vibrational_entropy_at_300_k_j_per_k_and_mole_of_atoms": 43.4, "zero_point_energy_mev_per_atom": 24.1}, "vibrations": {"method": "Our sums over the same harmonic r²SCAN+rVV10 modes and Allen–Feldman diffusivities of our DFT code, with the cells pooled. A participation ratio is 1 where all atoms share a mode's energy equally.", "known_error": "They weren't checked against measurements. In four cells of various glasses, VASP's wavenumbers agreed within about 5 cm⁻¹ (root mean square). So small a cell describes the lowest band poorly, and overstates a localised mode's participation ratio.", "columns": ["per cent of the modes", "their mean diffusivity in mm²/s", "per cent of the conductivity at 300 K", "their mean participation ratio at Γ", "per cent of the infrared intensity at Γ, by the Born charges of cells 1, 2, 3, 4 and 6"], "by_wavenumber_per_cm": {"0 to 20": [2.6, 0.487, 11.7, 0.31, 0.5], "20 to 40": [9.1, 0.284, 23.9, 0.41, 1.6], "40 to 60": [12.4, 0.203, 23.4, 0.44, 3.0], "60 to 80": [13.4, 0.154, 19.0, 0.46, 4.6], "80 to 100": [10.9, 0.104, 10.4, 0.4, 4.4], "100 to 120": [6.3, 0.058, 3.3, 0.28, 3.8], "120 to 140": [4.6, 0.031, 1.3, 0.16, 5.8], "140 to 160": [5.6, 0.027, 1.4, 0.16, 7.2], "160 to 180": [5.7, 0.02, 1.0, 0.12, 7.8], "180 to 200": [4.4, 0.016, 0.6, 0.11, 7.8], "200 to 220": [5.2, 0.02, 0.9, 0.1, 11.4], "220 to 240": [6.1, 0.025, 1.3, 0.12, 14.9], "240 to 260": [5.2, 0.025, 1.1, 0.13, 12.9], "260 to 280": [4.2, 0.014, 0.5, 0.09, 7.6], "280 to 300": [3.3, 0.01, 0.3, 0.07, 5.4], "300 to 320": [0.8, 0.002, 0.0, 0.04, 1.3]}}, "dielectric_response": {"method": "Perturbation theory in r²SCAN+rVV10 by our DFT code, on one shifted k-point, with the ions' part from the harmonic modes at Γ. One soft mode can dominate that part in a cell, so these are medians over cells 1, 2, 3, 4 and 6.", "known_error": "These weren't checked against measurements, and defect levels in a quenched cell's gap can inflate them. In 99 chalcogenide cells the electronic constant was a median 6% above that of a method in VASP, and the static one 9%. In cells 1, 2, 3, 4 and 6, the program warned that the k-points may be too few for this response.", "electronic_dielectric_constant": 11.2, "static_dielectric_constant": 18.7, "mean_born_charges_e": {"Ge": 2.19, "Se": -1.62, "Te": -0.91}}, "run_times": ["r²SCAN+rVV10 relaxation, perturbation theory with a field and Allen–Feldman sums in our DFT code, 6 runs (100 atoms): 1,016 to 1,314 s each on 16 vCPUs (AMD EPYC).", "r²SCAN+rVV10 relaxation, perturbation theory and Allen–Feldman sums in our DFT code (100 atoms): 944 s on 16 vCPUs (AMD EPYC)."]}